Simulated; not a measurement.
{"series": "Metals at charge +5 in amorphous SrTiO₃", "what_changes": "the metal", "about": "These values are gathered from the members' own records, and the series may have further members that aren't given here. A pair of members is compared in the methods that have both. The methods disagree on it if two put it in opposite orders, each by more than any stated margin, and it's otherwise too close to tell if one is within that margin. Signs are counted likewise. A percentage is null where the mean size is within the margin. Agreement between methods doesn't show that they're right.", "quantities": [{"quantity": "the barrier to moving 10 Å from the lowest site, in eV", "methods_and_checks": ["Plane-wave PAW DFT, at Γ, as means over one to four periodic amorphous cells. The cells were quenched by a learned potential, or built by bond switching with an assumed chemistry and annealed by one, and then relaxed by DFT. r²SCAN found the structures. The other methods are single points at its lowest sites and its one or two highest tops, and may themselves prefer others. DD-PBE0 is PBE0 with 1/ε∞ of exact exchange. The guest is one added atom, and a charge is the whole cell's. The barriers missed their check, as singly charged ions' barriers in SiO₂ and As₂Se₃ were about a quarter too low, and most other films and charges are unchecked. Cells scatter by about 20%, and barriers over 2.8 eV are usually too high, as lower chains are missed."], "members": [{"member": "Nb", "note": "r²SCAN's cells give 6.09 and 4.89. Some have doubts on their state or path.", "r²SCAN+rVV10": 5.48, "PBEsol": 5.0, "HSE06": 5.56, "DD-PBE0": 5.59}, {"member": "Ta", "note": "r²SCAN's cells give 4.71 and 7.09. Some have doubts on their state or path.", "r²SCAN": 5.9, "r²SCAN+rVV10": 5.9, "PBEsol": 5.53, "HSE06": 6.08, "DD-PBE0": 6.11}, {"member": "W", "note": "r²SCAN's cells give 4.72 and 7.07. Some have doubts on their state or path.", "r²SCAN": 5.9, "r²SCAN+rVV10": 5.89, "PBEsol": 5.42, "HSE06": 5.94, "DD-PBE0": 5.96}]}]}